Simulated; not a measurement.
{"formula": "Rh2CoSn", "space_group": "I4/mmm", "property": "surface energy and work function", "of": {"face": "(1 0 1)", "termination": "half a plane of Co, with Rh at 0.89 Å beneath it as cut"}, "method": {"name": "r²SCAN on a slab", "program": "dft", "known_error": "In our r²SCAN tests on four faces of Fe and Ni, work functions were 0.25 to 1.0 eV too low, and Fe's mean surface energy matched measurement; other magnets' are untested."}, "notes": ["The slab was started in the crystal's magnetic order, and no other was tried at the face.", "The surface stress is rough: in our test on one face of a metal, it went from 0.8 to 1.9 N/m with the mesh and the thickness.", "The moments are sizes, for each element's outermost atoms, however deep those lie. Each is within a sphere whose radius is about 0.4 of its atom's shortest bond, so a change in that bond at the face changes the value by that alone.", "The cut leaves half of one plane on each side, and a face that ends in a whole plane can have very different values.", "The cut breaks 24.2 Rh–Co (2.67 Å), 12.1 Co–Sn (3.03 Å), 12.1 Rh–Rh (3.03 Å) and 12.1 Rh–Sn (2.67 Å) bonds per nm², for the two new faces together.", "The slab is bare and stoichiometric. A learned potential (PET-OMat) chose its cut and starting positions, from which r²SCAN relaxed it. A reconstruction may have been missed, and no other thickness was tried.", "The values leave out spin–orbit coupling.", "The remaining notes are on the crystal's structure and ground state.", "r²SCAN puts the magnetic metals Cr, Fe and Co too low in energy beside many of their compounds, so one that has been made can seem unstable, most of all where that element is among its competing phases.", "r²SCAN can give a metal moments that are too large, or that the real one lacks, and can choose the wrong order."], "values": {"surface_energy_J_per_m2": 1.81, "work_function_eV": 4.23, "tensile_surface_stress_averaged_over_directions_N_per_m": 0.3, "outer_atoms_move_out_from_slab_middle_A": {"Co": -0.28}, "moment_within_spheres_of_topmost_atoms_μB": {"Co": 2.19, "Rh": 0.26}, "their_moment_within_spheres_in_the_crystal_μB": {"Co": 2.13, "Rh": 0.39}}, "structure": {"cell": {"a": 4.29, "c": 6.389}, "sites": [["Rh", "4d", 0, 0.5, 0.25], ["Co", "2a", 0, 0, 0], ["Sn", "2b", 0, 0, 0.5]], "relaxed_in": "r²SCAN", "starting_structure": "a calculated one from the Materials Project", "slab": {"atoms": 32, "thickness_A": 14.2, "surface_cell": {"a": 4.41, "b": 7.5, "gamma": 91.7}}}, "ground_state": {"method": "r²SCAN", "program": "dft", "energy_above_hull_meV_per_atom": 15, "magnetic_order": "ferromagnetic"}, "notes_on_the_results": {"notes": ["Another cut of this face gives 1.96 J/m², as the mean of its two sides.", "Another cut of this face gives 1.94 J/m²."]}, "run_times": {"this_property": ["The learned potential PET-OMat, first guess at the structure, which DFT may not use (4 atoms): 11 s on 4 vCPUs (AMD EPYC).", "The learned potential PET-OMat, screening and relaxations of candidate slabs, 3 runs (at most 96 atoms): from 21 s (1 face) to 2.7 min (14 faces) on 16 vCPUs, summing to 3.7 min.", "r²SCAN relaxation in a fixed cell, 6 runs (spin-polarised, cell with vacuum): from 34 s (16 atoms, 81 k-points, 5 steps) to 5.6 min (32 atoms, 45 k-points, 5 steps) on 16 vCPUs (AMD EPYC), summing to 15 min.", "r²SCAN single point, 8 runs (spin-polarised): from 40 s (8 atoms, 1,701 k-points) to 5.6 min (32 atoms, 104 k-points, cell with vacuum) on 16 vCPUs (AMD EPYC), summing to 20 min.", "r²SCAN single point, 3 runs (4 atoms, spin-polarised): from 87 s (3,549 k-points) to 2.6 min (3,510 k-points) on 4 vCPUs (AMD EPYC), summing to 5.6 min.", "Together these used 11 vCPU-hours.", "These runs were for 6 cuts of its faces together."]}}